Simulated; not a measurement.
{"formula": "Rb2GeOTeSe", "space_group": "C2/m", "property": "Bader charges", "method": {"name": "r²SCAN+rVV10, with Bader's analysis of the density", "program": "our DFT code", "known_error": "In our tests on over 100 crystals, our DFT code's and VASP's mean charges of an element differed by 0.01 e in the median, and by about 0.3 e at most, in perchlorates, where our DFT code's match a calculation with all the electrons."}, "notes": ["A Bader charge is not an oxidation state: in a salt it's usually smaller, and in an alloy it also counts how the atoms share the space.", "Our own script averages the atoms' charges, and gives any maximum of the density on a bond between two like atoms of a non-metal or metalloid to those atoms.", "The values leave out spin–orbit coupling.", "The remaining notes are on the crystal's structure and ground state.", "The gap in r²SCAN+rVV10 is typically 20 to 30% too narrow, by our tests."], "values": {"mean_charges_e": {"Rb": 0.81, "Ge": 1.44, "O": -1.3, "Te": -0.77, "Se": -1.0}, "mean_basin_volumes_Å3": {"Rb": 30.4, "Ge": 14.4, "O": 20.8, "Te": 52.6, "Se": 44.1}}, "structure": {"cell": {"a": 13.808, "b": 6.988, "c": 10.172, "beta": 128.12}, "sites": [["Rb", "4i", 0.0807, 0, 0.3623], ["Rb", "4i", 0.2362, 0, 0.1377], ["Ge", "4i", 0.4009, 0, 0.8406], ["O", "4g", 0, 0.3163, 0], ["Te", "4i", 0.4201, 0, 0.6098], ["Se", "4i", 0.2099, 0, 0.7763]], "relaxed_in": "r²SCAN+rVV10", "starting_structure": "a calculated one from the Open Quantum Materials Database"}, "ground_state": {"method": "r²SCAN+rVV10", "program": "our DFT code", "energy_above_hull_meV_per_atom": 63, "magnetic_order": "none"}, "run_times": {"this_property": ["Our DFT code, r²SCAN+rVV10 single point with Bader charges (12 atoms, 108 k-points): 8 s on 16 vCPUs (AMD EPYC)."]}}